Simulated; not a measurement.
{"formula": "Bi(N3)3", "space_group": "P-1", "property": "refractive index and optical absorption", "method": {"name": "r²SCAN+rVV10 by independent particles, moved to HSE06's gap, without excitons, local fields, phonons or spin–orbit coupling", "program": "dft", "known_error": "In our tests on 54 crystals with direct gaps over 1.2 eV, it missed the refractive index measured below the gap by 3% on average, while Abbe numbers were about a quarter too high, and absorption near the edge was often only half the measured."}, "notes": ["Local fields would lower the index and the absorption most for light polarised perpendicular to its layers. In our tests on four layered semiconductors, that index less the one within the layers was 0.2 to 0.6 too high, so a large birefringence may be half the real one, and a small one many times too small or of the wrong sign. If p, d or f levels of Bi form a band edge, spin–orbit coupling mixes them, which can brighten a weak or forbidden transition, though not one that parity forbids, and can shrink the spread between polarisations.", "The onsets share the error of HSE06's gap. In our tests on 56 compounds of Tl, Pb or Bi, HSE06 without spin–orbit coupling missed the measured gap by 0.5 eV on average, and was usually too wide.", "The remaining notes are on the crystal's structure and ground state.", "r²SCAN makes azides too stable beside N₂. So an azide can seem stable though the real one would release energy by giving off N₂.", "Without spin–orbit coupling, the gap in r²SCAN+rVV10 of a compound of Pb, Bi or Po can be far wider than the real one, as it is in PbTe and Bi₂Te₃.", "With spin–orbit coupling a gap in r²SCAN+rVV10 is usually too narrow, so it needn't be nearer the real one than the gap without."], "caution": "Some of these results are doubtful; see the notes after them.", "structure": {"cell": {"a": 6.397, "b": 6.746, "c": 6.794, "alpha": 79.99, "beta": 68.96, "gamma": 82.74}, "sites": [["Bi", "2i", 0.1884, 0.4156, 0.197], ["N", "2i", 0.1199, 0.6728, 0.4263], ["N", "2i", 0.1373, 0.3875, 0.8542], ["N", "2i", 0.192, 0.8359, 0.3539], ["N", "2i", 0.1857, 0.9131, 0.7898], ["N", "2i", 0.2655, 0.9895, 0.2849], ["N", "2i", 0.2759, 0.3389, 0.6922], ["N", "2i", 0.2883, 0.8006, 0.8706], ["N", "2i", 0.3942, 0.6772, 0.9571], ["N", "2i", 0.4006, 0.295, 0.535]], "relaxed_in": "r²SCAN+rVV10", "starting_structure": "a measured one from the Crystallography Open Database"}, "values": {"refractive_index_at_long_wavelengths": 2.29, "electronic_permittivity": 5.24, "refractive_index_at_589_nm": 2.43, "refractive_index_at_589_nm_by_polarisation": {"at 30° from a": 2.16, "at 50° from c": 2.49, "at 27° from b": 2.61}, "birefringence_at_long_wavelengths": 0.393, "birefringence_at_589_nm": 0.45, "abbe_number": 12, "onset_of_direct_absorption_at_1_per_μm_eV": 3.29, "onset_above_band_gap_eV": 0.3, "onset_of_direct_absorption_at_10_per_μm_eV": 3.78, "direct_absorption_at_589_nm_per_μm": 0, "efficiency_of_an_ideal_solar_cell_0.5_μm_thick_by_direct_absorption_percent": 2.4}, "ground_state": {"method": "r²SCAN+rVV10", "program": "dft", "energy_above_hull_meV_per_atom": 567, "magnetic_order": "none"}, "notes_on_the_results": {"notes": ["Every transition is moved up by 0.55 eV, which makes the least direct gap 3.06 eV, as in HSE06. The band gap in HSE06 is 2.99 eV, and without phonons nothing is absorbed between the two.", "The transition across r²SCAN+rVV10's least direct gap, at Γ, is forbidden or nearly so: its Kane energy 2|p|²/m is under 0.01 eV. The first transition at that point whose mean Kane energy is 1 eV or more lies 0.88 eV higher.", "Some polarisation reaches 1 per μm at 3.19 eV, and at 3.38 eV all of them do, a spread of 0.20 eV. The first polarisation lies at 14° from b and the last at 32° from c, 82° apart.", "Up to 10 eV, the mean ε₂, smoothed by 0.1 eV, has peaks of 9.0 at 4.6 eV and 8.2 at 6.7 eV.", "Sunlight (AM1.5G) offers 1.9 mA/cm² above the band gap of 2.99 eV, of which a film 500 nm thick on a mirror, with no reflection at its front, absorbs 1.0 by direct transitions. With only the radiative loss of a perfect absorber with that gap, a film's efficiency would be 2.4%.", "Spin–orbit coupling, which is left out, narrows the least direct gap by 0.55 eV, and may move the onsets by as much. The Abbe number would be lower, with the edge so near to blue light. A solar cell's efficiency could be far from this one.", "The remaining notes are on the crystal's structure and ground state.", "Its volume ends 5% smaller than in the measured structure from which it began. The calculation leaves out thermal and zero-point expansion."]}, "run_times": {"this_property": ["HSE06 single point with band energies (20 atoms, 36 k-points, bands at 6 k-points): 26 s on 16 vCPUs (AMD EPYC).", "r²SCAN+rVV10 single point with independent-particle optics, 2 runs (20 atoms, 72 k-points): 68 s (1 k-point for the optics, 32 empty bands) and 14 min (59 empty bands, k·p interpolation between the k-points) on 4 vCPUs (Intel Xeon).", "Together these used 67 vCPU-minutes."]}}